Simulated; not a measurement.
{"formula": "Ge4TeSe3", "space_group": "R3m", "property": "core-level binding energy in X-ray photoemission", "of": {"line": "Se 3d5/2"}, "method": {"name": "HSE06 without the valence electrons' spin–orbit coupling, with a core electron taken out of one atom in a supercell of 32 atoms, and the valence electrons relaxed (ΔSCF)", "program": "dft", "known_error": "In our tests without moments, this calculation in HSE06 put 15 measured lines of elements past Ti too low by 0.4 to 2.8 eV, so only differences between one element's crystals should be set against measurements."}, "notes": ["The hole leaves the supercell charged. The DFT code adds 0.08 eV for its periodic images, with the electrons' permittivity of 26.7 to 30.1 that it gives in r²SCAN.", "Counted from the valence band's top, an energy tells as much of that top as of the atom's charge, and a spectrum that is counted from the Fermi level would lie higher.", "If the valence band's top is mainly of the p states of Te, spin–orbit coupling would raise it, and the energy with it, by tenths of an eV.", "The energies are the calculation's own, with no measured line to set their scale. In the supercell, the DFT code's search for a lower state of the electrons was off. Satellites, vibrations and surfaces are left out.", "The remaining notes are on the crystal's structure and ground state.", "The ground state's two gaps alone don't show whether spin–orbit coupling has inverted the bands.", "With spin–orbit coupling a gap in r²SCAN+rVV10 is usually too narrow, unless the bands are inverted, so it needn't be nearer the real one than the gap without."], "caution": "The crystal's structure or ground state is in some doubt; see the notes after the results.", "structure": {"cell": {"a": 7.955, "c": 10.702}, "sites": [["Ge", "3a", 0, 0, 0], ["Ge", "9b", 0.1599, 0.8401, 0.3338], ["Te", "3a", 0, 0, 0.5296], ["Se", "9b", 0.1672, 0.8328, 0.8763]], "relaxed_in": "r²SCAN+rVV10", "starting_structure": "an ordered model of a disordered alloy, made by putting other elements into a structure from the Materials Project or the Crystallography Open Database and relaxing it with the learned potential PET-OMat"}, "values": {"binding_energy_from_the_valence_band_top_eV": 53.62, "counted_from": "the valence band's top"}, "ground_state": {"method": "r²SCAN+rVV10", "program": "dft", "energy_above_hull_meV_per_atom": 65, "magnetic_order": "none"}, "notes_on_the_results": {"notes": ["The same calculation in plain r²SCAN gives 54.70 eV. Part of that difference is the core's own, and alike in all of the element's crystals.", "The energies include +0.07 eV, by which a finer search of the k-points moves their zero in the ground state's own functional.", "The remaining notes are on the crystal's structure and ground state.", "In r²SCAN+rVV10, a gap as narrow as this crystal's is often half the real one, or less."]}, "run_times": {"this_property": ["HSE06 single point (8 atoms, 108 k-points): 35 s on 16 vCPUs (AMD EPYC).", "r²SCAN DFPT permittivity and Born charges with their ground state (8 atoms, 196 k-points, 500-point k-mesh for the density and further k-points of its own for the field's response): 63 s on 16 vCPUs (AMD EPYC).", "pydefect, image-charge correction: 2 s on 4 vCPUs (AMD EPYC).", "HSE06 ΔSCF core-level binding energy from a ground state and a spin-polarised core-hole run (32 atoms, 3×3×3 k-mesh): 36 min on 32 vCPUs (AMD EPYC).", "r²SCAN+rVV10 single point (8 atoms, 108 k-points): 7 s on 4 vCPUs (AMD EPYC).", "r²SCAN single point (8 atoms, 108 k-points): 7 s on 4 vCPUs (AMD EPYC).", "r²SCAN ΔSCF core-level binding energy from a ground state and a spin-polarised core-hole run (32 atoms, 3×3×3 k-mesh): 1.7 min on 16 vCPUs (AMD EPYC).", "Together these used 20 vCPU-hours."]}}